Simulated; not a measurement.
{"formula": "C14H26CoO6", "space_group": "P-1", "property": "band gap and magnetic moments under pressure", "method": {"name": "r²SCAN+rVV10, from cells of slightly less and more volume with the shape and atoms relaxed, at 0 K", "program": "dft", "known_error": "In our tests of r²SCAN on nine mostly stiff crystals without moments, the gap's dE/d ln V was on average 1.0 eV from the measured one and its dE/dP 7 meV per GPa, though a soft crystal's error per GPa can be many times that, and those tests say nothing of a magnet's slopes."}, "notes": ["Its molecules, chains or layers are only weakly bound to one another, so the modulus, and any slope per GPa, is rough.", "The remaining notes are on the crystal's structure and ground state.", "Without a U, the gap in r²SCAN+rVV10 of a compound with moments on an open d shell can be several times too narrow.", "r²SCAN+rVV10 can choose the wrong magnetic order, or give one to a crystal that really has none."], "caution": "Some of these results are doubtful; see the notes after them.", "values": {"gap_slope_with_pressure_meV_per_GPa": 0.1, "gap_slope_with_log_volume_eV": 0.0, "least_direct_gap_slope_with_log_volume_eV": -0.08, "log_moment_slope_with_log_volume": 0.0, "hydrostatic_bulk_modulus_GPa": 12.6}, "structure": {"cell": {"a": 5.236, "b": 8.725, "c": 8.949, "alpha": 74.57, "beta": 80.57, "gamma": 77.87}, "sites": [["Co", "1a", 0, 0, 0], ["H", "2i", -0.0303, 0.4738, 0.6767], ["H", "2i", 0.2165, 0.786, 0.5], ["H", "2i", 0.1778, 0.1892, 0.2655], ["H", "2i", 0.2071, 0.5692, 0.815], ["H", "2i", 0.2526, 0.4585, 1.0093], ["H", "2i", 0.2629, 0.5802, 0.4914], ["H", "2i", 0.24, 0.9097, 0.6818], ["H", "2i", 0.2967, 0.147, 0.4491], ["H", "2i", 0.3736, 0.3166, 0.3012], ["H", "2i", 0.44, 0.0383, 0.7083], ["H", "2i", 0.4941, 0.7046, 0.3882], ["H", "2i", 0.4942, 0.4222, 0.8571], ["H", "2i", 0.502, 0.8506, 0.9505], ["C", "2i", -0.008, 0.3529, 0.7512], ["C", "2i", 0.1369, 0.7573, 0.284], ["C", "2i", 0.1521, 0.32, 0.8708], ["C", "2i", 0.285, 0.7018, 0.425], ["C", "2i", 0.2816, 0.4516, 0.8875], ["C", "2i", 0.3444, 0.1919, 0.3234], ["C", "2i", 0.4114, 0.9127, 0.7352], ["O", "2i", 0.1406, 0.9011, 0.2061], ["O", "2i", 0.2032, 0.1828, 0.9664], ["O", "2i", 0.3441, 0.858, 0.9002]], "relaxed_in": "r²SCAN+rVV10", "starting_structure": "a measured one from the Crystallography Open Database"}, "ground_state": {"method": "r²SCAN+rVV10", "program": "dft", "energy_above_hull_meV_per_atom": 120, "band_gap_eV": 1.64, "magnetic_order": "ferromagnetic", "kind_of_order_is_decided_in_this_method": false}, "notes_on_the_results": {"notes": ["With 2% less and more volume (steps of 0.02 in ln V), and the shape and atoms relaxed, in the same magnetic order, the pressure changes by +0.28 and −0.23 GPa, which is a bulk modulus of 12.6 GPa. Each 1% of volume changes a by 0.16%, b by 0.35% and c by 0.47%, and the angles too.", "The r²SCAN+rVV10 gap changes by 0 meV when squeezed and by 0 meV when stretched, so dE/d ln V is 0.00 eV and dE/dP is 0.1 meV per GPa.", "The least direct gap changes by +2 meV when squeezed and by −2 meV when stretched, so its dE/d ln V is −0.08 eV and its dE/dP is 6.6 meV per GPa.", "The integral of the spin density's size, which is 0.07 μB per atom, changes by −0.01% when squeezed and by +0.01% when stretched, so d ln m/d ln V is 0.00. The net moment doesn't change.", "A slope of under 1 eV in the volume is within the method's error, so even its sign is unsure.", "The remaining notes are on the crystal's structure and ground state.", "Its volume ends 8% smaller than in the measured structure from which it began. The calculation leaves out thermal and zero-point expansion.", "The magnetic order is undecided, since the lowest states are too close to rank with confidence."]}, "run_times": {"this_property": ["r²SCAN+rVV10 relaxation in a fixed cell, 11 runs (47 atoms, 112 k-points, spin-polarised): from 28 s (1 step) to 8.3 min (10 steps) on 16 vCPUs, summing to 33 min.", "r²SCAN+rVV10 single point with band energies, 3 runs (47 atoms, 112 k-points, bands at 70 k-points, spin-polarised): 36 s to 1.9 min each on 16 vCPUs, summing to 3.4 min.", "Together these used 9.6 vCPU-hours."]}}